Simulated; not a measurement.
{"formula": "FeCrO3", "space_group": "R-3", "property": "relaxed structure and formation energy", "method": {"name": "r²SCAN+U (U = 2.5 eV on Fe and 1 eV on Cr)", "program": "dft", "known_error": "On oxides and halides with a U in our tests, it missed measured formation enthalpies by 0.03 eV per atom and volumes by 1% on average. Its competing phases and elements may have used any of our builds. Put on one zero, their energies agreed within 0.13 meV per atom in nine of ten, but about one magnetic run in fifty ended in another state."}, "notes": ["A learned potential took the relaxation's first steps, and DFT finished it. No distortion of lower symmetry was looked for, except any that an order of spins or orbitals brings, so the crystal may be unstable against one.", "The hull is built from a list of measured and predicted phases of these elements, in the same method. Most of those were relaxed by a learned potential and then loosely by DFT, which in a few left the potential's cell as it was.", "The energies of the metals with a U, and of O₂, F₂ and Cl₂, each have a shift that is fitted to measured formation enthalpies.", "The formation energy is relative to Fe's fitted energy, Cr's fitted energy and O₂'s fitted energy.", "Our list of phases has no other structure of this formula, so none was compared.", "In our tests on oxides, the gap in r²SCAN with a U missed measured ones by 0.5 eV on average, and was about as often too wide as too narrow.", "r²SCAN+U can choose the wrong magnetic order, or give one to a crystal that really has none."], "values": {"formation_energy_eV_per_atom": -2.034, "energy_above_hull_meV_per_atom": 5, "band_gap_eV": 1.71, "gap_is_direct": false, "least_direct_gap_eV": 1.76, "density_g_per_cm3": 5.21, "volume_Å3_per_atom": 9.94, "magnetic_order": "ferrimagnetic", "kind_of_order_is_decided_in_this_method": true, "net_moment_μB_per_formula_unit": 2.0, "dimensions_of_bonding": 3, "is_polar": false, "nearest_neighbours_Å": {"Fe–O": 1.95, "Cr–O": 1.97}, "neighbours": {"Fe": "6 O (3 at 1.95 and 3 at 2.15 Å) [FeO₆ octahedron, uneven bonds, angles 76 to 104°]", "Cr": "6 O (3 at 1.97 and 3 at 1.99 Å) [CrO₆ octahedron, angles 83 to 99°]", "O": "2 Fe at 1.95 and 2.15 Å and 2 Cr at 1.97 and 1.99 Å"}, "shortest_distances_of_other_pairs_Å": {"Fe–Cr": 2.79, "Cr–Cr": 2.92, "Fe–Fe": 2.99}, "lowest_mixture_of_other_formulas": [{"formula": "Cr2O3", "space_group": "R-3c", "share_of_atoms": 0.5, "formation_energy_eV_per_atom": -2.375, "structure_is_from": "the Materials Project"}, {"formula": "Fe2O3", "space_group": "R-3c", "share_of_atoms": 0.5, "formation_energy_eV_per_atom": -1.703, "structure_is_from": "the Materials Project"}], "energy_above_that_mixture_meV_per_atom": 5}, "measured": ["Measured on CrFeO3 (alloy, R-3c): band gap 1.67 eV (diffuse reflectance at room temperature).", "Measured on FeCrO3 (R-3c): density 5 g/cm³."], "structure": {"cell": {"a": 5.028, "c": 13.621}, "sites": [["Fe", "6c", 0, 0, 0.1408], ["Cr", "6c", 0, 0, 0.3459], ["O", "18f", 0.0064, 0.3076, 0.252]], "relaxed_in": "r²SCAN+U (U = 2.5 eV on Fe and 1 eV on Cr)", "before_relaxation": {"source": "a calculated one from the Materials Project", "space_group": "R-3", "cell": {"a": 5.046, "c": 13.673}, "sites": [["Fe", "6c", 0, 0, 0.1411], ["Cr", "6c", 0, 0, 0.3452], ["O", "18f", 0.002, 0.3057, 0.2511]]}}, "notes_on_the_results": {"notes": ["Through its 6 O, Fe shares a face with 1 Cr, edges with 3 Fe, and corners with 9 Cr. Through its 6 O, Cr shares a face with 1 Fe, edges with 3 Cr, and corners with 9 Fe.", "The relaxed crystal is itself among the listed phases, one from the Materials Project, and the Materials Project or the COD lists a sample in its space group.", "Occupations of the d shells' natural orbitals, out of 1 for each spin, with U = 1 eV on Cr and 2.5 eV on Fe: Fe, majority 1.00 × 3, 0.99 × 2 and minority 0.28 × 2, 0.10, 0.09 × 2; Cr, majority 0.97 × 3, 0.30 × 2 and minority 0.25 × 2, 0.10 × 3.", "The band gap is indirect, from a point near k = (0.21, 0.3, 1.02) to a point near k = (0.59, −0.5, 0.51). At their nearest, the two edges' k-points lie 0.28 Å⁻¹ apart. Both edges of the gap belong to the minority spin. The least direct gap within one spin lies at a point near k = (0.07, 0.4, 1.31). Here k is in the reciprocal axes of the conventional cell."]}, "run_times": {"relaxation_and_ground_state": ["r²SCAN+U single point, 15 runs: from 6 s (10 atoms, 98 k-points, spin-polarised, light settings) to 14 s (20 atoms, 49 k-points, spin-polarised, light settings) on 4 vCPUs, summing to 2.5 min.", "r²SCAN+U single point, 10 runs (spin-polarised): from 6 s (20 atoms, 54 k-points, light settings) to 10 s (20 atoms, 64 k-points, light settings) on 16 vCPUs (AMD EPYC), summing to 82 s.", "r²SCAN+U relaxation, 2 runs (10 atoms, 98 k-points, spin-polarised): 7 s (5 steps) and 8 s (6 steps) on 16 vCPUs (AMD EPYC).", "r²SCAN+U single point with band energies, 3 runs (10 atoms, 432 k-points, spin-polarised): from 6 s (bands at 30 k-points) to 10 s (bands at 93 k-points) on 16 vCPUs (AMD EPYC), summing to 23 s.", "Together these used 42 vCPU-minutes."]}}